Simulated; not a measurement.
{"formula": "TbN", "space_group": "Fm-3m", "property": "the elastic constants, and the bulk, shear and Young's moduli, in a hybrid", "method": {"name": "small strains in a hybrid, starting from the crystal as relaxed in r²SCAN0", "program": "dft", "run_in": "r²SCAN0", "as_run": ["The DFT code strained the relaxed crystal in r²SCAN0. Its stresses are corrected for a coarse k-mesh by runs of r²SCAN."], "in_general": "The crystal is strained slightly along each independent direction, in the hybrid that relaxed it and its own magnetic order. Each cell's atoms are relaxed on a coarse k-mesh, and r²SCAN's change of stress on a fine one corrects for that, except in a magnetic or correlated insulator, or where a strain nearly closes r²SCAN's gap. The moduli are Hill's means at 0 K. The DFT code relaxes the crystal and each strained cell's atoms, and gives the stresses. Our own scripts combine them and fit the constants.", "caveats": ["Those differ slightly, which adds to the error of any difference between the runs, and can by itself fail a check.", "Our PAW files hold the 4f electrons of Tb in the core, as those of a trivalent ion, so its 4f moments and levels are left out unless a method treats that shell by name."]}, "notes": ["The DFT code strained the relaxed crystal in r²SCAN0. Its stresses are corrected for a coarse k-mesh by runs of r²SCAN."], "structure": {"cell": {"a": 4.915}, "sites": [["Tb", "4a", 0, 0, 0], ["N", "4b", 0.5, 0.5, 0.5]], "relaxed_in": "r²SCAN0", "starting_structure": "a measured one from the Crystallography Open Database"}, "values": {"bulk_modulus_in_GPa": 178, "shear_modulus_in_GPa": 135, "Young's_modulus_in_GPa": 323}, "notes_on_the_results": {"notes": ["Elastic constants in GPa (atoms relaxed under strains of about 1%): C₁₁ = 360, C₁₂ = 87.2, C₄₄ = 134.", "A polycrystal, by Hill's mean: bulk modulus 178 GPa, shear modulus 135 GPa, Young's modulus 323 GPa, Poisson's ratio 0.20.", "Held at r²SCAN0's lattice and not its own, and with its atoms relaxed, r²SCAN gives a bulk modulus of 176 GPa and a shear modulus of 131 GPa."]}, "run_times": {"this_calculation": ["r²SCAN relaxation in a fixed cell for the elastic constants (2 atoms, 24×24×24 k-mesh, 1 step): 8 s on 4 vCPUs (AMD EPYC).", "r²SCAN relaxation in a fixed cell for the elastic constants, 2 runs (2 atoms, 24×24×24 k-mesh, 1 step): 7 s each on 16 vCPUs (AMD EPYC).", "r²SCAN0 relaxation in a fixed cell for the elastic constants, 2 runs (2 atoms, 7×7×7 k-mesh, 1 step): 12 to 26 s each on 16 vCPUs (AMD EPYC).", "r²SCAN single point for the elastic constants, 2 runs (2 atoms, 7×7×7 k-mesh): 5 s each on 4 vCPUs (Intel Xeon).", "r²SCAN single point for the elastic constants, 2 runs (2 atoms, 24×24×24 k-mesh): 23 s each on 4 vCPUs (Intel Xeon).", "Together these used 18 vCPU-minutes."]}}